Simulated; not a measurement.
{"formula": "Ba3NiIr2O9", "space_group": "P6_3/mmc", "property": "surface energy and work function", "of": {"face": "(1 0 -1 0)", "termination": "half a plane of Ba2Ni2, with O at 0.13 Å beneath it as cut"}, "method": {"name": "r²SCAN on a slab", "program": "dft", "known_error": "In our r²SCAN tests on four faces of Fe and Ni, work functions were 0.25 to 1.0 eV too low, and Fe's mean surface energy matched measurement; other magnets' are untested."}, "notes": ["The surface stress is rough: in our test on one face of a metal, it went from 0.8 to 1.9 N/m with the mesh and the thickness.", "The moments are sizes, for each element's outermost atoms, however deep those lie. Each is within a sphere whose radius is about 0.4 of its atom's shortest bond, so a change in that bond at the face changes the value by that alone.", "The cut leaves half of one plane on each side, and a face that ends in a whole plane can have very different values.", "The cut breaks 24.5 Ba–O (2.88 to 2.94 Å) and 7.3 Ni–O (2.05 Å) bonds per nm², for the two new faces together.", "The slab's atoms weren't shaken in DFT, so any distortion that orders the orbitals at the face may have been missed. In our tests with a U on six faces whose ions have a choice of orbitals, shaking lowered two surface energies, by 12 and 23%.", "The slab is bare and stoichiometric. A learned potential (PET-OMat) chose its cut and starting positions, from which r²SCAN relaxed it. A reconstruction may have been missed, and no other thickness was tried.", "The values leave out spin–orbit coupling.", "The remaining notes are on the crystal's structure and ground state.", "Without a U, r²SCAN can turn an insulating oxide or halide with moments into a metal.", "The magnetic orders were compared without spin–orbit coupling, which is strong on Ir, and can change which is lowest.", "r²SCAN can give a metal moments that are too large, or that the real one lacks, and can choose the wrong order."], "caution": "Some of these results are doubtful; see the notes after them.", "values": {"surface_energy_J_per_m2": 0.75, "work_function_eV": 3.45, "tensile_surface_stress_averaged_over_directions_N_per_m": 0.0, "outer_atoms_move_out_from_slab_middle_A": {"Ba": -0.13, "Ni": -0.69}, "moment_within_spheres_of_topmost_atoms_μB": {"Ni": 1.06, "Ir": {"least": 0.45, "greatest": 0.88}}, "their_moment_within_spheres_in_the_crystal_μB": {"Ni": 1.73, "Ir": 0.82}}, "structure": {"cell": {"a": 5.751, "c": 14.201}, "sites": [["Ba", "2b", 0, 0, 0.25], ["Ba", "4f", "1/3", "2/3", 0.0855], ["Ni", "2a", 0, 0, 0], ["Ir", "4f", "1/3", "2/3", 0.6563], ["O", "6h", 0.5133, 0.0266, 0.25], ["O", "12k", 0.1697, 0.3394, 0.582]], "relaxed_in": "r²SCAN", "starting_structure": "a calculated one from the Materials Project", "slab": {"atoms": 90, "thickness_A": 14.9, "surface_cell": {"a": 5.75, "b": 14.2, "gamma": 90.0}}}, "ground_state": {"method": "r²SCAN", "program": "dft", "energy_above_hull_meV_per_atom": 16, "magnetic_order": "ferromagnetic"}, "notes_on_the_results": {"notes": ["The slab was started in the crystal's magnetic order, and no other was tried, but the spins of some Ir atoms near a face turned over.", "In r²SCAN+U (U = 2.4 eV on Ni) the crystal is a metal. Here it's relaxed and cut without the U, which our slabs keep only for closed shells, or for magnets with a clear gap. The slab's d or f electrons may still have settled in other orbitals than the crystal's, which isn't checked directly.", "The remaining notes are on the crystal's structure and ground state.", "The Ir ions lie on a symmetry axis and, by a rough count from the net moment, may have their d level partly filled. Uniform strains that split it led to no clearly lower state, but no run started from a Jahn–Teller distortion that alternates from ion to ion. So r²SCAN could have missed a gap that needs such a distortion, or an order of the orbitals or charges.", "Spin–orbit coupling takes the ground state's density of states at the Fermi level from 0.48 to 0.29 per eV per atom."]}, "run_times": {"this_property": ["The learned potential PET-OMat, first guess at the structure, which DFT may not use (30 atoms): 10 s on 4 vCPUs (AMD EPYC).", "The learned potential PET-OMat, screening and relaxations of candidate slabs, 4 runs: from 1.7 min (at most 96 atoms, 1 face) to 4.5 min (at most 154 atoms, 6 faces) on 16 vCPUs, summing to 12 min.", "r²SCAN relaxation in a fixed cell, 5 runs (spin-polarised, cell with vacuum): from 52 s (30 atoms, 49 k-points, 7 steps) to 24 min (90 atoms, 21 k-points, 14 steps) on 16 vCPUs (AMD EPYC), summing to 53 min.", "r²SCAN single point, 9 runs (spin-polarised): from 45 s (30 atoms, 500 k-points) to 16 min (90 atoms, 40 k-points, cell with vacuum) on 16 vCPUs (AMD EPYC), summing to 53 min.", "Together these used 32 vCPU-hours.", "These runs were for 5 cuts of its faces together."]}}